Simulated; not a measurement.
{"formula": "C8H3ClO3", "space_group": "P-1", "property": "Bader charges", "method": {"name": "r²SCAN+rVV10, with Bader's analysis of the density", "program": "our DFT code", "known_error": "In our tests on over 100 crystals, our DFT code's and VASP's mean charges of an element differed by 0.01 e in the median, and by about 0.3 e at most, in perchlorates, where our DFT code's match a calculation with all the electrons."}, "notes": ["Sites are numbered by element in the order of the structure's list, and are given only where an element's atoms differ by 0.05 e or more.", "A Bader charge is not an oxidation state: in a salt it's usually smaller, and in an alloy it also counts how the atoms share the space.", "Our own script averages the atoms' charges, and gives any maximum of the density on a bond between two like atoms of a non-metal or metalloid to those atoms.", "The remaining notes are on the crystal's structure and ground state.", "In a crystal of molecules, the gap in r²SCAN+rVV10 was typically 35 to 45% narrower than by G₀W₀ in our tests."], "structure": {"cell": {"a": 6.845, "b": 7.646, "c": 13.924, "alpha": 76.68, "beta": 87.8, "gamma": 84.62}, "sites": [["C", "2i", 0.0058, 0.3754, 0.1582], ["C", "2i", 0.0327, 0.4651, 0.2388], ["C", "2i", 0.0499, 0.1984, 0.0072], ["C", "2i", 0.1088, 0.0339, 0.6754], ["C", "2i", 0.1288, 0.7091, 0.9751], ["C", "2i", 0.1553, 0.6159, 0.9], ["C", "2i", 0.1819, 0.2777, 0.1441], ["C", "2i", 0.2087, 0.1882, 0.0682], ["C", "2i", 0.2683, 0.1203, 0.6149], ["C", "2i", 0.3001, 0.159, 0.5137], ["C", "2i", 0.3185, 0.2978, 0.2185], ["C", "2i", 0.3221, 0.1049, 0.7794], ["C", "2i", 0.4001, 0.161, 0.6783], ["C", "2i", 0.3961, 0.725, 0.4568], ["C", "2i", 0.4288, 0.7612, 0.3549], ["C", "2i", 0.4711, 0.2382, 0.4782], ["H", "2i", 0.0646, 0.1352, 0.9451], ["H", "2i", 0.1975, 0.1276, 0.464], ["H", "2i", 0.2931, 0.5416, 0.8883], ["H", "2i", 0.3465, 0.1145, 0.0557], ["H", "2i", 0.3249, 0.7307, 0.3057], ["H", "2i", 0.5046, 0.2704, 0.3998], ["O", "2i", 0.0329, 0.0297, 0.3455], ["O", "2i", 0.0721, 0.4283, 0.7283], ["O", "2i", 0.1466, 0.0299, 0.7739], ["O", "2i", 0.2219, 0.4102, 0.2745], ["O", "2i", 0.3832, 0.1149, 0.8572], ["O", "2i", 0.4854, 0.2388, 0.2349], ["Cl", "2i", 0.1836, 0.6325, 0.5054], ["Cl", "2i", 0.3223, 0.7127, 0.0506]], "relaxed_in": "r²SCAN+rVV10", "starting_structure": "a measured one from the Crystallography Open Database"}, "values": {"mean_charges_e": {"C": 0.42, "H": 0.12, "O": -1.17, "Cl": -0.21}, "charges_of_unlike_sites_e": {"C1": -0.01, "C2": 1.59, "C3": 0.02, "C4": 1.57, "C5": 0.06, "C6": 0.07, "C7": 0.0, "C8": 0.03, "C9": 0.0, "C10": 0.02, "C11": 1.58, "C12": 1.61, "C13": 0.01, "C14": 0.07, "C15": 0.06, "C16": 0.02, "O1": -1.21, "O2": -1.19, "O3": -1.11, "O4": -1.1, "O5": -1.21, "O6": -1.2}, "mean_basin_volumes_Å3": {"C": 9.0, "H": 6.1, "O": 17.5, "Cl": 29.9}}, "ground_state": {"method": "r²SCAN+rVV10", "program": "our DFT code", "energy_above_hull_meV_per_atom": 249, "magnetic_order": "none"}, "notes_on_the_results": {"notes": ["The basins leave out 2% of the cell, where the density is under 0.001 electrons per bohr³.", "The remaining notes are on the crystal's structure and ground state.", "Its volume ends 7% smaller than in the measured structure from which it began. The calculation leaves out thermal and zero-point expansion."]}, "run_times": {"this_property": ["Our DFT code, r²SCAN+rVV10 single point with Bader charges (60 atoms, 60 k-points): 61 s on 16 vCPUs (Intel Xeon)."]}}